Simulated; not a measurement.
{"formula": "Ba2Hf3Se8", "space_group": "C2/m", "property": "infrared spectrum", "method": {"name": "r²SCAN+rVV10, from the harmonic vibrations at Γ and the Born charges, with the response to a field in r²SCAN", "program": "dft", "known_error": "In our tests of r²SCAN on 200 measured infrared and Raman lines of 41 crystals, half of the frequencies were within 1.6% and nine in ten within 7%, soft ones worst, but no intensity was compared with a measurement."}, "notes": ["By symmetry, the optical modes are 10Ag + 8Bg, seen in Raman spectra alone; and 7Au + 11Bu, seen in infrared spectra alone.", "Only a few kinds of bond are examined in naming a mode's motion, so it may also stretch others.", "The lines are at their harmonic, transverse frequencies. Stability away from Γ wasn't calculated. Intensities are areas, averaged over directions and for a mole of the formula as it's written. A relative one has the largest as 100, and is null where symmetry forbids the line. Brackets give the direction of the field that is absorbed. Only the main shares of the kinetic energy are given.", "The values leave out spin–orbit coupling.", "The remaining notes are on the crystal's structure and ground state.", "The gap in r²SCAN+rVV10 is typically 20 to 30% too narrow, by our tests.", "With spin–orbit coupling a gap in r²SCAN+rVV10 is usually too narrow, so it needn't be nearer the real one than the gap without."], "structure": {"cell": {"a": 15.482, "b": 7.836, "c": 6.819, "beta": 107.66}, "sites": [["Ba", "4i", 0.2588, 0, 0.8266], ["Hf", "2a", 0, 0, 0], ["Hf", "4h", 0, 0.2612, 0.5], ["Se", "4i", 0.1001, 0, 0.3955], ["Se", "4i", 0.3896, 0, 0.5417], ["Se", "8j", 0.0988, 0.238, 0.8941]], "relaxed_in": "r²SCAN+rVV10", "starting_structure": "a calculated one from the Alexandria database"}, "values": {"infrared_active_lines": 18, "strongest_line_cm-1": 109, "its_intensity_km_per_mol": 932, "total_intensity_km_per_mol": 4057, "highest_polar_longitudinal_frequency_cm-1": 238, "lines": [{"frequency_cm-1": 50, "symmetry": "Bu (⊥ b)", "relative_intensity": 0, "raman_active": false, "kinetic_energy": "Hf 51%, Se 35%"}, {"frequency_cm-1": 50, "symmetry": "Bg", "relative_intensity": null, "raman_active": true, "kinetic_energy": "Hf 54%, Se 28%, Ba 18%"}, {"frequency_cm-1": 51, "symmetry": "Au (∥ b)", "relative_intensity": 0, "raman_active": false, "kinetic_energy": "Ba 41%, Hf 32%, Se 27%"}, {"frequency_cm-1": 62, "symmetry": "Bg", "relative_intensity": null, "raman_active": true, "kinetic_energy": "Hf 55%, Ba 24%, Se 21%"}, {"frequency_cm-1": 66, "symmetry": "Ag", "relative_intensity": null, "raman_active": true, "kinetic_energy": "Se 61%, Ba 39%"}, {"frequency_cm-1": 69, "symmetry": "Bu (⊥ b)", "relative_intensity": 10, "raman_active": false, "kinetic_energy": "Se 44%, Ba 29%, Hf 27%"}, {"frequency_cm-1": 75, "symmetry": "Ag", "relative_intensity": null, "raman_active": true, "kinetic_energy": "Se 60%, Ba 34%"}, {"frequency_cm-1": 83, "symmetry": "Au (∥ b)", "relative_intensity": 20, "raman_active": false, "kinetic_energy": "Hf 62%, Se 24%"}, {"frequency_cm-1": 86, "symmetry": "Ag", "relative_intensity": null, "raman_active": true, "kinetic_energy": "Ba 91%"}, {"frequency_cm-1": 87, "symmetry": "Bu (⊥ b)", "relative_intensity": 12, "raman_active": false, "kinetic_energy": "Se 45%, Hf 29%, Ba 26%"}, {"frequency_cm-1": 90, "symmetry": "Bu (⊥ b)", "relative_intensity": 43, "raman_active": false, "kinetic_energy": "Hf 58%, Se 31%"}, {"frequency_cm-1": 91, "symmetry": "Bg", "relative_intensity": null, "raman_active": true, "kinetic_energy": "Se 65%, Hf 33%"}, {"frequency_cm-1": 109, "symmetry": "Au (∥ b)", "relative_intensity": 100, "raman_active": false, "kinetic_energy": "Se 61%, Hf 38%", "motion": "stretches Hf–Se"}, {"frequency_cm-1": 114, "symmetry": "Bg", "relative_intensity": null, "raman_active": true, "kinetic_energy": "Ba 53%, Se 37%"}, {"frequency_cm-1": 114, "symmetry": "Au (∥ b)", "relative_intensity": 19, "raman_active": false, "kinetic_energy": "Se 78%, Ba 21%"}, {"frequency_cm-1": 116, "symmetry": "Bu (⊥ b)", "relative_intensity": 26, "raman_active": false, "kinetic_energy": "Se 73%, Ba 20%"}, {"frequency_cm-1": 122, "symmetry": "Ag", "relative_intensity": null, "raman_active": true, "kinetic_energy": "Se 49%, Hf 47%"}, {"frequency_cm-1": 127, "symmetry": "Bg", "relative_intensity": null, "raman_active": true, "kinetic_energy": "Se 94%", "motion": "stretches Hf–Se"}, {"frequency_cm-1": 129, "symmetry": "Bu (⊥ b)", "relative_intensity": 26, "raman_active": false, "kinetic_energy": "Ba 51%, Se 26%, Hf 23%"}, {"frequency_cm-1": 135, "symmetry": "Ag", "relative_intensity": null, "raman_active": true, "kinetic_energy": "Se 77%, Ba 23%"}, {"frequency_cm-1": 138, "symmetry": "Bu (⊥ b)", "relative_intensity": 20, "raman_active": false, "kinetic_energy": "Se 65%, Hf 27%", "motion": "stretches Hf–Se"}, {"frequency_cm-1": 148, "symmetry": "Ag", "relative_intensity": null, "raman_active": true, "kinetic_energy": "Se 78%, Hf 20%", "motion": "stretches Hf–Se"}, {"frequency_cm-1": 149, "symmetry": "Au (∥ b)", "relative_intensity": 11, "raman_active": false, "kinetic_energy": "Se 95%", "motion": "stretches Hf–Se"}, {"frequency_cm-1": 153, "symmetry": "Bg", "relative_intensity": null, "raman_active": true, "kinetic_energy": "Se 85%", "motion": "stretches Hf–Se"}, {"frequency_cm-1": 160, "symmetry": "Bu (⊥ b)", "relative_intensity": 55, "raman_active": false, "kinetic_energy": "Se 82%, Hf 18%", "motion": "stretches Hf–Se"}, {"frequency_cm-1": 163, "symmetry": "Bg", "relative_intensity": null, "raman_active": true, "kinetic_energy": "Se 83%, Hf 17%", "motion": "stretches Hf–Se"}, {"frequency_cm-1": 181, "symmetry": "Ag", "relative_intensity": null, "raman_active": true, "kinetic_energy": "Se 86%", "motion": "stretches Hf–Se"}, {"frequency_cm-1": 186, "symmetry": "Ag", "relative_intensity": null, "raman_active": true, "kinetic_energy": "Se 91%", "motion": "stretches Hf–Se"}, {"frequency_cm-1": 186, "symmetry": "Bg", "relative_intensity": null, "raman_active": true, "kinetic_energy": "Se 87%", "motion": "stretches Hf–Se"}, {"frequency_cm-1": 186, "symmetry": "Au (∥ b)", "relative_intensity": 27, "raman_active": false, "kinetic_energy": "Se 83%, Hf 15%", "motion": "stretches Hf–Se"}, {"frequency_cm-1": 188, "symmetry": "Bu (⊥ b)", "relative_intensity": 21, "raman_active": false, "kinetic_energy": "Se 75%, Hf 22%", "motion": "stretches Hf–Se"}, {"frequency_cm-1": 195, "symmetry": "Au (∥ b)", "relative_intensity": 0, "raman_active": false, "kinetic_energy": "Se 88%", "motion": "stretches Hf–Se"}, {"frequency_cm-1": 205, "symmetry": "Bu (⊥ b)", "relative_intensity": 4, "raman_active": false, "kinetic_energy": "Se 80%, Hf 20%", "motion": "stretches Hf–Se"}, {"frequency_cm-1": 211, "symmetry": "Bu (⊥ b)", "relative_intensity": 40, "raman_active": false, "kinetic_energy": "Se 57%, Hf 42%", "motion": "stretches Hf–Se"}, {"frequency_cm-1": 211, "symmetry": "Ag", "relative_intensity": null, "raman_active": true, "kinetic_energy": "Se 95%", "motion": "stretches Hf–Se"}, {"frequency_cm-1": 215, "symmetry": "Ag", "relative_intensity": null, "raman_active": true, "kinetic_energy": "Se 94%", "motion": "stretches Hf–Se"}]}, "ground_state": {"method": "r²SCAN+rVV10", "program": "dft", "energy_above_hull_meV_per_atom": 75, "magnetic_order": "none"}, "notes_on_the_results": {"notes": ["The Born charges, as means over directions and each element's atoms, are 2.91 for Ba, 4.92 for Hf and −2.57 for Se. A line's dipole needn't follow from the mean Born charges, since their principal values run from 2.15 to 4.37 for Ba, from 2.26 to 8.45 for Hf and from −4.16 to −0.98 for Se."]}, "run_times": {"this_property": ["r²SCAN+rVV10 finite-difference Γ-point phonons with their ground state (13 atoms, 48 k-points): 5.4 min on 16 vCPUs (Intel Xeon).", "r²SCAN DFPT permittivity and Born charges with their ground state (13 atoms, 48 k-points, further k-points of its own for the field's response): 5.8 min on 16 vCPUs (Intel Xeon).", "Together these used 3.0 vCPU-hours."]}}